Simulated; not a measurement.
{"formula": "ScTiRuIr", "space_group": "F-43m", "property": "relaxed structure and formation energy", "method": {"name": "r²SCAN", "program": "dft", "known_error": "On alloys and other crystals with few anions or none in our tests, it missed measured formation enthalpies by 0.05 eV per atom and volumes by 1.5% on average. Its competing phases and elements may have used any of our builds. Put on one zero, their energies agreed within 0.13 meV per atom in nine of ten, but about one magnetic run in fifty ended in another state."}, "notes": ["A learned potential took the relaxation's first steps, and DFT finished it. No distortion of lower symmetry was looked for, except any that an order of spins or orbitals brings, so the crystal may be unstable against one.", "The values with spin–orbit coupling rest on a further run, with no atom moved. All the others leave it out.", "The hull is built from a list of measured and predicted phases of these elements, in the same method. Most of those were relaxed by a learned potential and then loosely by DFT, which in a few left the potential's cell as it was.", "In our tests the cohesive energies of 22 transition metals missed by 0.4 eV per atom on average, and a compound carries its elements' errors in proportion.", "The states at the Fermi level are averaged over about 0.1 eV.", "Our list of phases has no other structure of this formula, so none was compared."], "structure": {"cell": {"a": 6.273}, "sites": [["Sc", "4a", 0, 0, 0], ["Ti", "4b", 0.5, 0.5, 0.5], ["Ru", "4c", 0.25, 0.25, 0.25], ["Ir", "4d", 0.75, 0.75, 0.75]], "relaxed_in": "r²SCAN", "before_relaxation": {"source": "a calculated one from the Alexandria database", "space_group": "F-43m", "cell": {"a": 6.306}, "sites": [["Sc", "4a", 0, 0, 0], ["Ti", "4b", 0.5, 0.5, 0.5], ["Ru", "4c", 0.25, 0.25, 0.25], ["Ir", "4d", 0.75, 0.75, 0.75]]}}, "values": {"formation_energy_eV_per_atom": -0.932, "energy_above_hull_meV_per_atom": 48, "cohesive_energy_eV_per_atom": 6.46, "band_gap_eV": 0.0, "states_at_fermi_level_per_eV_per_atom": 0.11, "unenhanced_sommerfeld_coefficient_mJ_per_K2_per_mol_of_atoms": 0.26, "density_g_per_cm3": 10.39, "volume_Å3_per_atom": 15.43, "magnetic_order": "none", "formation_energy_with_spin_orbit_eV_per_atom": -0.927, "band_gap_with_spin_orbit_eV": 0.0, "states_at_fermi_level_with_spin_orbit_per_eV_per_atom": 0.11, "dimensions_of_bonding": 3, "is_polar": false, "nearest_neighbours_Å": {"Sc–Ir": 2.72, "Sc–Ru": 2.72, "Ti–Ru": 2.72}, "neighbours": {"Sc": "4 Ru at 2.72 Å, 4 Ir at 2.72 Å and 6 Ti at 3.14 Å", "Ti": "4 Ru at 2.72 Å, 4 Ir at 2.72 Å and 6 Sc at 3.14 Å", "Ru": "4 Ti at 2.72 Å, 4 Sc at 2.72 Å and 6 Ir at 3.14 Å", "Ir": "4 Sc at 2.72 Å, 4 Ti at 2.72 Å and 6 Ru at 3.14 Å"}, "lowest_mixture_of_other_formulas": [{"formula": "ScIr", "space_group": "Pm-3m", "share_of_atoms": 0.5, "formation_energy_eV_per_atom": -1.122, "structure_is_from": "the Materials Project"}, {"formula": "TiRu", "space_group": "Pm-3m", "share_of_atoms": 0.5, "formation_energy_eV_per_atom": -0.839, "structure_is_from": "the Materials Project"}], "energy_above_that_mixture_meV_per_atom": 48}, "notes_on_the_results": {"notes": ["The formation energy is relative to hcp Sc (ferromagnetic in r²SCAN, unlike the real metal; the moments lower that metal by about 40 meV per Sc atom), ω-Ti (lower in r²SCAN than its usual form), hcp Ru and fcc Ir.", "No lower state came from starting with parallel spins.", "It has no gap, as the valence and conduction bands overlap, by at least 0.31 eV.", "With spin–orbit coupling it has no gap, as the valence and conduction bands overlap by at least 0.28 eV. Without it there is none, as they overlap by at least 0.31 eV. The two overlaps come from different k-points, so a change in them needn't all be the coupling's."]}, "run_times": {"relaxation_and_ground_state": ["The learned potential PET-MAD, first guess at the structure, which DFT may not use (4 atoms): 14 s on 4 vCPUs (AMD EPYC).", "r²SCAN single point, 4 runs (4 atoms): from 5 s (8×8×8 k-mesh, light settings) to 7 s (8×8×8 k-mesh, spin-polarised, light settings) on 4 vCPUs (AMD EPYC), summing to 23 s.", "r²SCAN relaxation, 2 runs (4 atoms): 7 s (9×9×9 k-mesh, 5 steps) and 16 s (15×15×15 k-mesh, 4 steps) on 4 vCPUs (AMD EPYC).", "r²SCAN single point with band energies, 3 runs (4 atoms, 9×9×9 k-mesh): from 5 s (bands at 17 k-points) to 16 s (bands at 378 k-points) on 4 vCPUs (AMD EPYC), summing to 31 s.", "r²SCAN single point with density of states (4 atoms, 13×13×13 k-mesh): 12 s on 4 vCPUs (AMD EPYC).", "r²SCAN+SOC single point with density of states (4 atoms, 13×13×13 k-mesh): 12 s on 16 vCPUs (AMD EPYC).", "r²SCAN+SOC single point with band energies (4 atoms, 13×13×13 k-mesh, bands at 11 k-points): 21 s on 4 vCPUs (AMD EPYC).", "Together these used 11 vCPU-minutes."]}}